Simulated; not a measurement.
{"formula": "Cr(SeO3)2", "space_group": "P2_1/c", "property": "refractive index and optical absorption", "method": {"name": "r²SCAN+U by independent particles, moved to HSE06's gap, without excitons, local fields, phonons or spin–orbit coupling", "program": "dft", "known_error": "We have no test on magnets, and in our tests on 54 other crystals with direct gaps over 1.2 eV, it missed the refractive index measured below the gap by 3% on average."}, "notes": ["HSE06 can hold up moments and open a false gap in a compound that is really a metal, as many with one d electron or a mixed valence are.", "The onsets share the error of HSE06's gap. In our tests on 44 magnetic insulators of 3d metals, HSE06 missed the measured gap, mostly an edge of absorption, by 0.7 eV on average, and was usually too wide.", "Coordinates of k are in the reciprocal axes of the conventional cell.", "The remaining notes are on the crystal's structure and ground state.", "r²SCAN+U can choose the wrong magnetic order, or give one to a crystal that really has none."], "caution": "Some of these results are doubtful; see the notes after them.", "structure": {"cell": {"a": 5.13, "b": 6.894, "c": 8.921, "beta": 124.87}, "sites": [["Cr", "2a", 0, 0, 0], ["Se", "4e", 0.3106, 0.1722, 0.8003], ["O", "4e", 0.1909, 0.0906, 0.2414], ["O", "4e", 0.2882, 0.7107, 0.5907], ["O", "4e", 0.2967, 0.1623, 0.9867]], "relaxed_in": "r²SCAN+U (U = 1 eV on Cr)", "starting_structure": "a guess, made by putting other elements into another crystal's structure, and relaxing or resizing it with learned potentials"}, "values": {"refractive_index_at_long_wavelengths": 2.14, "electronic_permittivity": 4.56, "refractive_index_at_589_nm": 2.65, "refractive_index_at_589_nm_by_polarisation": {"along b": 2.46, "nearly perpendicular to the ab plane": 2.58, "at 10° from a": 2.91}, "birefringence_at_long_wavelengths": 0.107, "birefringence_at_589_nm": 0.447, "abbe_number": null, "onset_of_direct_absorption_at_1_per_μm_eV": 2.02, "onset_above_band_gap_eV": 0.09, "onset_of_direct_absorption_at_10_per_μm_eV": 2.17, "direct_absorption_at_589_nm_per_μm": 6.4, "efficiency_of_an_ideal_solar_cell_0.5_μm_thick_by_direct_absorption_percent": 21.1}, "ground_state": {"method": "r²SCAN+U", "program": "dft", "energy_above_hull_meV_per_atom": 0, "magnetic_order": "ferromagnetic"}, "notes_on_the_results": {"notes": ["Every transition is moved up by 1.34 eV, which makes the least direct gap 2.02 eV, as in HSE06. The band gap in HSE06 is 1.93 eV, and without phonons nothing is absorbed between the two.", "The transition across r²SCAN+U's least direct gap, at a point near k = (0.27, 0, −0.52), is weak: its Kane energy 2|p|²/m is 0.04 eV, as a mean over polarisations. No transition at that point up to 3.0 eV higher has a mean Kane energy of 1 eV.", "The polarisations' onsets lie close together: their spread, from where one reaches 1 per μm to where all do, is 0.06 eV.", "Up to 9 eV, the mean ε₂, smoothed by 0.1 eV, has peaks of 2.7 at 2.3 eV and 5.6 at 7.4 eV.", "Light of 589 nm lies above the direct gap, so the index there is the real part of a complex one, which we haven't tested and which can change fast with the wavelength. The mean index doesn't rise from 656 nm to 486, where it is 2.42 and 2.27, so it has no Abbe number.", "Sunlight (AM1.5G) offers 16.2 mA/cm² above the band gap of 1.93 eV, of which a film 500 nm thick on a mirror, with no reflection at its front, absorbs 14.1 by direct transitions. With only the radiative loss of a perfect absorber with that gap, a film's efficiency would be 21.1%. That is as uncertain as the absorption near the edge.", "The shift exceeds the gap that it corrects, so the strength of the absorption near the edge is uncertain. Where that absorption is strong, the index is uncertain too, even at long wavelengths. In a magnet one shift for all transitions is crude, and those within an ion's own shell, which colour many such crystals, are missing.", "The remaining notes are on the crystal's structure and ground state.", "In our tests on oxides of tetravalent or pentavalent Cr, so narrow a gap in r²SCAN with a U was typically a quarter of HSE06's. So it may be several times too narrow, though the only one that we could set against measurement was too wide."]}, "run_times": {"this_property": ["HSE06 single point with band energies (18 atoms, 36 k-points, bands at 10 k-points, spin-polarised): 60 s on 16 vCPUs (AMD EPYC).", "r²SCAN+U single point with independent-particle optics (18 atoms, 160 k-points, 80-point k-mesh for the optics, 150 bands, k·p interpolation between the k-points, spin-polarised): 53 s on 16 vCPUs (AMD EPYC).", "r²SCAN+U single point with independent-particle optics (18 atoms, 160 k-points, 1 k-point for the optics, 34 empty bands, spin-polarised): 55 s on 16 vCPUs (AMD EPYC).", "Together these used 45 vCPU-minutes."]}}